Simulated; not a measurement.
{"series": "on hydroxylated wurtzite ZnO(0001), with 5.6 bridging OH per nm²: first GaL₃ binds at O–H and loses L as HL; and in this step H₂O replaces the grafted group's L with OH, releasing HL", "what_changes": "the ligand L", "about": "These values are gathered from the members' own records, and the series may have further members that aren't given here. A pair of members is compared in the methods that have both. The methods disagree on it if two put it in opposite orders, each by more than any stated margin, and it's otherwise too close to tell if one is within that margin. Signs are counted likewise. A percentage is null where the mean size is within the margin. Agreement between methods doesn't show that they're right.", "quantities": [{"quantity": "the barrier from the lowest earlier minimum on the surface to the saddle, in eV", "methods_and_checks": ["Plane-wave PAW DFT on slabs in the DFT code, with no zero-point terms. A learned potential proposed the structures, r²SCAN+rVV10 converged them, and any other method is a single point on those. This sort of step missed our check against measurements. Against 4 measured apparent activation energies, of silanes with silica's OH and of water with Al–CH₃, with zero-point terms added, r²SCAN+rVV10 was off by 0.27 eV on average (31% of their mean size), and too low in 2. On the same structures the error was 0.26 eV (30%) in HSE06-D3(BJ), 0.28 eV (33%) in rev-vdW-DF2, 0.48 eV (56%) in RPBE. Of 5 differences over 0.3 eV between those cases, r²SCAN+rVV10 had the right sign in 3, and was off by 0.45 eV (55%) on average. One reference was measured in supercritical CO₂, and one is our slope through two measured rates. No barrier of a metal precursor, or on a nitride, was checked. As a rough test of energies, one molecule's ligand exchanges in r²SCAN+rVV10 released this share of a whole cycle's measured heat, which includes the film's condensation: 72% for Al₂O₃. RPBE has no dispersion term, so can put a state that dispersion binds, as it does a large adsorbed molecule, far too high. The methods' agreement is therefore also counted without it."], "members": [{"member": "Cl", "note": "Only a part of the step has a saddle."}, {"member": "Et", "note": "Only a later part of the step has a saddle."}, {"member": "Me", "note": "Its own record lists a doubt. It counts from the gas bound at another site.", "r²SCAN+rVV10": 1.19, "HSE06-D3(BJ)": 1.31, "rev-vdW-DF2": 1.18, "RPBE": 1.19, "ωB97M-V": 1.28}, {"member": "NMe₂", "note": "Its own record lists a doubt. It counts from the gas bound at another site.", "r²SCAN+rVV10": 1.23, "HSE06-D3(BJ)": 1.32, "rev-vdW-DF2": 1.16, "RPBE": 1.09}], "agreement": {"margin": 0.03, "all methods but RPBE": {"on_each_member's_sign": {"agree": 2, "disagree": 0}, "on_each_pair's_order": {"agree": 0, "disagree": 0, "too_close_to_tell": 1}}, "all methods": {"on_each_member's_sign": {"agree": 2, "disagree": 0}, "on_each_pair's_order": {"agree": 0, "disagree": 1}}, "HSE06-D3(BJ) against r²SCAN+rVV10": {"on_each_member's_sign": {"agree": 2, "disagree": 0}, "on_each_pair's_order": {"agree": 0, "disagree": 0, "too_close_to_tell": 1}, "mean_difference": 0.105, "mean_absolute_difference_as_percent_of_the_mean_size": 8.7, "mean_absolute_difference_in_changes_between_members_as_percent_of_their_mean_size": 75.0}, "rev-vdW-DF2 against r²SCAN+rVV10": {"on_each_member's_sign": {"agree": 2, "disagree": 0}, "on_each_pair's_order": {"agree": 0, "disagree": 0, "too_close_to_tell": 1}, "mean_difference": -0.04, "mean_absolute_difference_as_percent_of_the_mean_size": 3.3, "mean_absolute_difference_in_changes_between_members_as_percent_of_their_mean_size": 150.0}, "RPBE against r²SCAN+rVV10": {"on_each_member's_sign": {"agree": 2, "disagree": 0}, "on_each_pair's_order": {"agree": 0, "disagree": 1}, "mean_difference": -0.07, "mean_absolute_difference_as_percent_of_the_mean_size": 5.8, "mean_absolute_difference_in_changes_between_members_as_percent_of_their_mean_size": 350.0}}}, {"quantity": "the largest rise on the whole way from the reactants to the products, any desorption included, in eV", "methods_and_checks": ["Plane-wave PAW DFT on slabs in the DFT code, with no zero-point terms. A learned potential proposed the structures, r²SCAN+rVV10 converged them, and any other method is a single point on those. This sort of step missed our check against measurements. Against 4 measured apparent activation energies, of silanes with silica's OH and of water with Al–CH₃, with zero-point terms added, r²SCAN+rVV10 was off by 0.27 eV on average (31% of their mean size), and too low in 2. On the same structures the error was 0.26 eV (30%) in HSE06-D3(BJ), 0.28 eV (33%) in rev-vdW-DF2, 0.48 eV (56%) in RPBE. Of 5 differences over 0.3 eV between those cases, r²SCAN+rVV10 had the right sign in 3, and was off by 0.45 eV (55%) on average. One reference was measured in supercritical CO₂, and one is our slope through two measured rates. No barrier of a metal precursor, or on a nitride, was checked. As a rough test of energies, one molecule's ligand exchanges in r²SCAN+rVV10 released this share of a whole cycle's measured heat, which includes the film's condensation: 72% for Al₂O₃. RPBE has no dispersion term, so can put a state that dispersion binds, as it does a large adsorbed molecule, far too high. The methods' agreement is therefore also counted without it."], "members": [{"member": "Cl", "note": "Its own record lists a doubt. It counts from the gas bound at another site. Its largest rise ends at a product far above its lowest.", "r²SCAN+rVV10": 2.97, "HSE06-D3(BJ)": 3.18, "rev-vdW-DF2": 2.95, "RPBE": 3.0, "ωB97M-V": 3.09}, {"member": "Et", "note": "Only a later part of the step has a saddle."}, {"member": "Me", "note": "Its own record lists a doubt. It counts from the gas bound at another site.", "r²SCAN+rVV10": 1.19, "HSE06-D3(BJ)": 1.31, "rev-vdW-DF2": 1.18, "RPBE": 1.19, "ωB97M-V": 1.28}, {"member": "NMe₂", "note": "Its own record lists a doubt. It counts from the gas bound at another site.", "r²SCAN+rVV10": 1.23, "HSE06-D3(BJ)": 1.32, "rev-vdW-DF2": 1.16, "RPBE": 1.09}], "agreement": {"margin": 0.03, "all methods but RPBE": {"on_each_member's_sign": {"agree": 3, "disagree": 0}, "on_each_pair's_order": {"agree": 2, "disagree": 0, "too_close_to_tell": 1}}, "all methods": {"on_each_member's_sign": {"agree": 3, "disagree": 0}, "on_each_pair's_order": {"agree": 2, "disagree": 1}}, "HSE06-D3(BJ) against r²SCAN+rVV10": {"on_each_member's_sign": {"agree": 3, "disagree": 0}, "on_each_pair's_order": {"agree": 2, "disagree": 0, "too_close_to_tell": 1}, "mean_difference": 0.14, "mean_absolute_difference_as_percent_of_the_mean_size": 7.8, "mean_absolute_difference_in_changes_between_members_as_percent_of_their_mean_size": 6.7}, "rev-vdW-DF2 against r²SCAN+rVV10": {"on_each_member's_sign": {"agree": 3, "disagree": 0}, "on_each_pair's_order": {"agree": 2, "disagree": 0, "too_close_to_tell": 1}, "mean_difference": -0.0333, "mean_absolute_difference_as_percent_of_the_mean_size": 1.9, "mean_absolute_difference_in_changes_between_members_as_percent_of_their_mean_size": 3.4}, "ωB97M-V against r²SCAN+rVV10": {"on_each_member's_sign": {"agree": 2, "disagree": 0}, "on_each_pair's_order": {"agree": 1, "disagree": 0}, "mean_difference": 0.105, "mean_absolute_difference_as_percent_of_the_mean_size": 5.0, "mean_absolute_difference_in_changes_between_members_as_percent_of_their_mean_size": 1.7}, "RPBE against r²SCAN+rVV10": {"on_each_member's_sign": {"agree": 3, "disagree": 0}, "on_each_pair's_order": {"agree": 2, "disagree": 1}, "mean_difference": -0.0367, "mean_absolute_difference_as_percent_of_the_mean_size": 3.2, "mean_absolute_difference_in_changes_between_members_as_percent_of_their_mean_size": 9.6}}}, {"quantity": "the saddle's energy from the gas, in eV", "methods_and_checks": ["Plane-wave PAW DFT on slabs in the DFT code, with no zero-point terms. A learned potential proposed the structures, r²SCAN+rVV10 converged them, and any other method is a single point on those. This sort of step missed our check against measurements. Against 4 measured apparent activation energies, of silanes with silica's OH and of water with Al–CH₃, with zero-point terms added, r²SCAN+rVV10 was off by 0.27 eV on average (31% of their mean size), and too low in 2. On the same structures the error was 0.26 eV (30%) in HSE06-D3(BJ), 0.28 eV (33%) in rev-vdW-DF2, 0.48 eV (56%) in RPBE. Of 5 differences over 0.3 eV between those cases, r²SCAN+rVV10 had the right sign in 3, and was off by 0.45 eV (55%) on average. One reference was measured in supercritical CO₂, and one is our slope through two measured rates. No barrier of a metal precursor, or on a nitride, was checked. As a rough test of energies, one molecule's ligand exchanges in r²SCAN+rVV10 released this share of a whole cycle's measured heat, which includes the film's condensation: 72% for Al₂O₃. RPBE has no dispersion term, so can put a state that dispersion binds, as it does a large adsorbed molecule, far too high. The methods' agreement is therefore also counted without it."], "members": [{"member": "Cl", "note": "Only a part of the step has a saddle."}, {"member": "Et", "note": "Only a later part of the step has a saddle."}, {"member": "Me", "note": "Its own record lists a doubt.", "r²SCAN+rVV10": -0.06, "HSE06-D3(BJ)": 0.09, "rev-vdW-DF2": 0.04, "RPBE": 0.52, "ωB97M-V": 0.14}, {"member": "NMe₂", "note": "Its own record lists a doubt.", "r²SCAN+rVV10": -0.12, "HSE06-D3(BJ)": 0.03, "rev-vdW-DF2": -0.05, "RPBE": 0.42}], "agreement": {"margin": 0.03, "all methods but RPBE": {"on_each_member's_sign": {"agree": 0, "disagree": 1, "too_close_to_tell": 1}, "on_each_pair's_order": {"agree": 1, "disagree": 0}}, "all methods": {"on_each_member's_sign": {"agree": 0, "disagree": 2}, "on_each_pair's_order": {"agree": 1, "disagree": 0}}, "HSE06-D3(BJ) against r²SCAN+rVV10": {"on_each_member's_sign": {"agree": 0, "disagree": 1, "too_close_to_tell": 1}, "on_each_pair's_order": {"agree": 1, "disagree": 0}, "mean_difference": 0.15, "mean_absolute_difference_as_percent_of_the_mean_size": 166.7, "mean_absolute_difference_in_changes_between_members_as_percent_of_their_mean_size": 0.0}, "rev-vdW-DF2 against r²SCAN+rVV10": {"on_each_member's_sign": {"agree": 1, "disagree": 1}, "on_each_pair's_order": {"agree": 1, "disagree": 0}, "mean_difference": 0.085, "mean_absolute_difference_as_percent_of_the_mean_size": 94.4, "mean_absolute_difference_in_changes_between_members_as_percent_of_their_mean_size": 50.0}, "RPBE against r²SCAN+rVV10": {"on_each_member's_sign": {"agree": 0, "disagree": 2}, "on_each_pair's_order": {"agree": 1, "disagree": 0}, "mean_difference": 0.56, "mean_absolute_difference_as_percent_of_the_mean_size": 622.2, "mean_absolute_difference_in_changes_between_members_as_percent_of_their_mean_size": 66.7}}}, {"quantity": "the adsorption energy, in eV", "methods_and_checks": ["Plane-wave PAW DFT on slabs in the DFT code, with no zero-point terms. A learned potential proposed the structures, r²SCAN+rVV10 converged them, and any other method is a single point on those. This sort of step missed our check against measurements. Against 4 measured apparent activation energies, of silanes with silica's OH and of water with Al–CH₃, with zero-point terms added, r²SCAN+rVV10 was off by 0.27 eV on average (31% of their mean size), and too low in 2. On the same structures the error was 0.26 eV (30%) in HSE06-D3(BJ), 0.28 eV (33%) in rev-vdW-DF2, 0.48 eV (56%) in RPBE. Of 5 differences over 0.3 eV between those cases, r²SCAN+rVV10 had the right sign in 3, and was off by 0.45 eV (55%) on average. One reference was measured in supercritical CO₂, and one is our slope through two measured rates. No barrier of a metal precursor, or on a nitride, was checked. As a rough test of energies, one molecule's ligand exchanges in r²SCAN+rVV10 released this share of a whole cycle's measured heat, which includes the film's condensation: 72% for Al₂O₃. RPBE has no dispersion term, so can put a state that dispersion binds, as it does a large adsorbed molecule, far too high. The methods' agreement is therefore also counted without it."], "members": [{"member": "Cl", "note": "Its own record lists a doubt. In its adsorbed state a bond of the surface's own has already changed. Its largest rise ends at a product far above its lowest.", "r²SCAN+rVV10": -1.2, "HSE06-D3(BJ)": -1.18, "rev-vdW-DF2": -1.07, "RPBE": -0.65, "ωB97M-V": -1.12}, {"member": "Et", "note": "Its own record lists a doubt. In its adsorbed state a bond of the surface's own has already changed. Its path starts with one bond already parted, for which no saddle was located.", "r²SCAN+rVV10": -1.44, "HSE06-D3(BJ)": -1.42, "rev-vdW-DF2": -1.31, "RPBE": -0.8, "ωB97M-V": -1.31}, {"member": "Me", "note": "Its own record lists a doubt. In its adsorbed state a bond of the surface's own has already changed.", "r²SCAN+rVV10": -1.26, "HSE06-D3(BJ)": -1.22, "rev-vdW-DF2": -1.13, "RPBE": -0.67, "ωB97M-V": -1.14}, {"member": "NMe₂", "note": "Its own record lists a doubt. In its adsorbed state a bond of the surface's own has already changed.", "r²SCAN+rVV10": -1.35, "HSE06-D3(BJ)": -1.29, "rev-vdW-DF2": -1.2, "RPBE": -0.67}], "agreement": {"margin": 0.03, "all methods but RPBE": {"on_each_member's_sign": {"agree": 4, "disagree": 0}, "on_each_pair's_order": {"agree": 5, "disagree": 0, "too_close_to_tell": 1}}, "all methods": {"on_each_member's_sign": {"agree": 4, "disagree": 0}, "on_each_pair's_order": {"agree": 3, "disagree": 0, "too_close_to_tell": 3}}, "HSE06-D3(BJ) against r²SCAN+rVV10": {"on_each_member's_sign": {"agree": 4, "disagree": 0}, "on_each_pair's_order": {"agree": 6, "disagree": 0}, "mean_difference": 0.035, "mean_absolute_difference_as_percent_of_the_mean_size": 2.7, "mean_absolute_difference_in_changes_between_members_as_percent_of_their_mean_size": 17.3}, "rev-vdW-DF2 against r²SCAN+rVV10": {"on_each_member's_sign": {"agree": 4, "disagree": 0}, "on_each_pair's_order": {"agree": 6, "disagree": 0}, "mean_difference": 0.135, "mean_absolute_difference_as_percent_of_the_mean_size": 10.3, "mean_absolute_difference_in_changes_between_members_as_percent_of_their_mean_size": 7.4}, "ωB97M-V against r²SCAN+rVV10": {"on_each_member's_sign": {"agree": 3, "disagree": 0}, "on_each_pair's_order": {"agree": 2, "disagree": 0, "too_close_to_tell": 1}, "mean_difference": 0.11, "mean_absolute_difference_as_percent_of_the_mean_size": 8.5, "mean_absolute_difference_in_changes_between_members_as_percent_of_their_mean_size": 20.8}, "RPBE against r²SCAN+rVV10": {"on_each_member's_sign": {"agree": 4, "disagree": 0}, "on_each_pair's_order": {"agree": 3, "disagree": 0, "too_close_to_tell": 3}, "mean_difference": 0.615, "mean_absolute_difference_as_percent_of_the_mean_size": 46.9, "mean_absolute_difference_in_changes_between_members_as_percent_of_their_mean_size": 54.3}}}, {"quantity": "the reaction energy, in eV", "methods_and_checks": ["Plane-wave PAW DFT on slabs in the DFT code, with no zero-point terms. A learned potential proposed the structures, r²SCAN+rVV10 converged them, and any other method is a single point on those. This sort of step missed our check against measurements. Against 4 measured apparent activation energies, of silanes with silica's OH and of water with Al–CH₃, with zero-point terms added, r²SCAN+rVV10 was off by 0.27 eV on average (31% of their mean size), and too low in 2. On the same structures the error was 0.26 eV (30%) in HSE06-D3(BJ), 0.28 eV (33%) in rev-vdW-DF2, 0.48 eV (56%) in RPBE. Of 5 differences over 0.3 eV between those cases, r²SCAN+rVV10 had the right sign in 3, and was off by 0.45 eV (55%) on average. One reference was measured in supercritical CO₂, and one is our slope through two measured rates. No barrier of a metal precursor, or on a nitride, was checked. As a rough test of energies, one molecule's ligand exchanges in r²SCAN+rVV10 released this share of a whole cycle's measured heat, which includes the film's condensation: 72% for Al₂O₃. RPBE has no dispersion term, so can put a state that dispersion binds, as it does a large adsorbed molecule, far too high. The methods' agreement is therefore also counted without it."], "members": [{"member": "Cl", "note": "Its own record lists a doubt. Its largest rise ends at a product far above its lowest.", "r²SCAN+rVV10": 0.55, "HSE06-D3(BJ)": 0.63, "rev-vdW-DF2": 0.51, "RPBE": 0.51, "ωB97M-V": 0.55}, {"member": "Et", "note": "Its own record lists a doubt.", "r²SCAN+rVV10": -1.23, "HSE06-D3(BJ)": -1.13, "rev-vdW-DF2": -1.18, "RPBE": -1.6, "ωB97M-V": -1.16}, {"member": "Me", "note": "Its own record lists a doubt.", "r²SCAN+rVV10": -1.46, "HSE06-D3(BJ)": -1.32, "rev-vdW-DF2": -1.32, "RPBE": -1.28, "ωB97M-V": -1.4}, {"member": "NMe₂", "note": "Its own record lists a doubt.", "r²SCAN+rVV10": -0.42, "HSE06-D3(BJ)": -0.37, "rev-vdW-DF2": -0.38, "RPBE": -0.58}], "agreement": {"margin": 0.03, "all methods but RPBE": {"on_each_member's_sign": {"agree": 4, "disagree": 0}, "on_each_pair's_order": {"agree": 6, "disagree": 0}}, "all methods": {"on_each_member's_sign": {"agree": 4, "disagree": 0}, "on_each_pair's_order": {"agree": 5, "disagree": 1}}, "HSE06-D3(BJ) against r²SCAN+rVV10": {"on_each_member's_sign": {"agree": 4, "disagree": 0}, "on_each_pair's_order": {"agree": 6, "disagree": 0}, "mean_difference": 0.0925, "mean_absolute_difference_as_percent_of_the_mean_size": 10.1, "mean_absolute_difference_in_changes_between_members_as_percent_of_their_mean_size": 4.2}, "rev-vdW-DF2 against r²SCAN+rVV10": {"on_each_member's_sign": {"agree": 4, "disagree": 0}, "on_each_pair's_order": {"agree": 6, "disagree": 0}, "mean_difference": 0.0475, "mean_absolute_difference_as_percent_of_the_mean_size": 7.4, "mean_absolute_difference_in_changes_between_members_as_percent_of_their_mean_size": 8.0}, "ωB97M-V against r²SCAN+rVV10": {"on_each_member's_sign": {"agree": 3, "disagree": 0}, "on_each_pair's_order": {"agree": 3, "disagree": 0}, "mean_difference": 0.0433, "mean_absolute_difference_as_percent_of_the_mean_size": 4.0, "mean_absolute_difference_in_changes_between_members_as_percent_of_their_mean_size": 3.5}, "RPBE against r²SCAN+rVV10": {"on_each_member's_sign": {"agree": 4, "disagree": 0}, "on_each_pair's_order": {"agree": 5, "disagree": 1}, "mean_difference": -0.0975, "mean_absolute_difference_as_percent_of_the_mean_size": 20.5, "mean_absolute_difference_in_changes_between_members_as_percent_of_their_mean_size": 25.9}}}]}